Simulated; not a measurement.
{"property": "core-level binding energies and their shifts (XPS)", "surface": "bare monoclinic ZrO₂(-111)", "species": "NF3 (nitrogen trifluoride), adsorbed whole. Its N is bonded to 1 Zr of the surface.", "structure_from": "r²SCAN+rVV10 in our DFT code relaxed it, after a search with a learned potential. It's the lowest structure found in which the adsorbate stays whole, but the search also met a lower product of a reaction. In that functional it lies at -0.48 eV from the clean slab and the free adsorbate.", "series": ["Core levels after adsorption of fluorinating gases on bare monoclinic ZrO₂(-111), changing the gas", "Core levels after adsorption of the compounds MF3 on bare monoclinic ZrO₂(-111), changing the central atom M", "Core levels after adsorption of NF3 on bare oxides, changing the oxide", "Core levels after adsorption of NF3 on monoclinic ZrO₂(-111), changing how the surface is ended"], "slab": "The slab was cut from the bulk crystal, with 3 trilayers, of which the lowest is held. Its back is bare and relaxed. Here its cell has 72 O, 36 Zr, N and 3 F in all, on 1.33 nm², which makes 0.75 of the added species per nm².", "definition": "A binding energy is the energy that takes one electron out of that atom's core shell, with the other electrons relaxed and the nuclei held, as in the main line of an X-ray photoelectron spectrum (XPS). It counts from the clean face's vacuum level, with the substrate's own lines held where they are on the clean face, as spectra are aligned in practice. A measured spectrum counts from the sample's Fermi level, and so lies several eV lower, so it's the distances between the lines here, the substrate's included, that compare with one. A shift is this line less the other, so that a positive one is a higher binding energy. Its initial-state part is the change in the depth of the shell's Kohn–Sham level without a hole, and its final-state part is the rest, which is negative where the hole is better screened. Satellites, multiplets and vibrations are left out.", "method": "Plane-wave PAW DFT in VASP 6.6.1, in r²SCAN, HSE06 and PBEsol, all on that one structure, with a cutoff of 450 eV, real-space projectors, Gaussian smearing of 0.05 eV, the Γ point, and the Coulomb kernel cut off across the vacuum. The PAW files are O, Zr_sv, N_GW and F. Each energy is the difference of two self-consistent total energies, with and without the hole (ΔSCF). The hole is spherical and has no spin, and the rest of the core is frozen. The runs have no spin. The electron leaves the slab. Our own classical correction turns the thin slab, with a hole in every cell, into a thick solid with one hole. It treats the hole as a charge in a layered dielectric (after Komsa and Pasquarello, Phys. Rev. Lett. 110, 095505, 2013), whose permittivity is the slab's own answer to a field in r²SCAN. With a hole the bands' fillings are held, with few or no empty bands, so VASP's warnings of too few bands and of their order are expected. The energy is minimised until a step gains under 3 meV, or for at most 16 steps (twice, if those still gain over 30), in PBEsol from the ground state's orbitals, and then in each other functional from the last one's. That aims at the state which grows out of the ground state, though where the hole pulls an empty level down, electrons can drift into it. Charges are Bader's, from critic2, and count the hole's own. They're only a rough guide to a shift, since a hole makes its atom's basin swell, and the border between two atoms of one element moves easily. So a species' gain of Bader electrons overstates what the hole draws from the slab, most of all where its atom is bonded to the surface. A bond here is a distance within about 0.4 Å of the sum of two covalent radii.", "scale": "The calculation gives only differences, so each functional is made to match one measured line of each element, which no shift depends on: N 1s at 405.52 eV in NH3 gas (as given by Jana and Herbert, 2023); F 1s at 694.31 eV in HF gas (as given by Beach, 1985); Zr 3d5/2 at 178.8 eV from the Fermi level in zirconium (as given by the X-Ray Data Booklet), with HSE06 made to match r²SCAN on ZrCl4 gas instead; O 1s at 539.9 eV in H2O gas (as given by Ozaki et al., 2016). ", "known_errors": "Our lab check was on OH, water and small molecules on oxides, half of them on TiO₂. r²SCAN missed 14 measured shifts between two lines of one element in one sample by 0.30 eV on average, or 11% of their mean size (HSE06 by 0.31 eV and PBEsol by 0.29 eV), and by 1.1 at most, and had the right sign in 14 of the 14 of 0.2 eV or more. It missed 4 distances between lines of unlike elements by 0.34 eV on average, or 0.16% (HSE06 by 0.26 eV and PBEsol by 0.53 eV), and by 0.5 at most. That met our own marks. It had no case like this one, with such a species on this sort of substrate, so these values' errors may be larger. A transition metal's own line in a compound is less sure: r²SCAN missed 6 measured shifts of Ti, Cr, Fe and Co between gases by 0.45 eV on average, or 18% (HSE06 by 0.30 eV). The scale of Zr is set in a metallic crystal, and carries over to other materials less well. On such scales r²SCAN's binding energies of gases were off from measurements by -0.1 to +0.1 eV for Sn, -1.2 to -0.3 eV for Ti, -1.1 to -0.3 eV for Cr, +0.3 to +0.4 eV for Fe and +0.2 to +0.9 eV for Co (at most 0.3%), and no other element was tested. A distance between such a line and another element's has that error too, and shifts between like compounds should be surer. On the molecules by which we chose the PAW files, r²SCAN's shifts differed on average from those of all-electron PySCF, whose whole core relaxes, by 0.04 eV for N (1%; 8 molecules; 0.02 eV in the final-state part alone), 0.03 eV for F (3%; 8 molecules; 0.01 eV in the final-state part alone), 0.05 eV for Zr (2%; 4 molecules; 0.05 eV in the final-state part alone) and 0.03 eV for O (2%; 8 molecules; 0.05 eV in the final-state part alone). In tests on a few insulators and semiconductors, a line moved by 0.03 eV on average and 0.16 at most with the holes twice as far apart, at the same coverage (21 holes, in PBEsol); by 0.03 eV on average and 0.10 at most with a thicker slab (9 holes, in PBEsol); by 0.01 eV on average and 0.08 at most with a finer k-mesh (15 holes, in PBEsol); by 0.03 eV on average and 0.13 at most with a cutoff of 600 eV and exact projectors (9 holes, in r²SCAN). Between our thin slabs of one compound, the distance of the substrate's own lines from each other varies by up to about 0.4 eV (0.7 in SrTiO₃). No shift of a surface species from a free molecule was checked against measurements, and such a one also has the error of the face's vacuum level. The lines are for this coverage, and include the field of the species in the other cells. In three PBEsol tests outside metals, a quarter of the coverage moved a line by 0.14 to 0.37 eV, or 14 to 27% of the species' change to the vacuum level. A line also depends on its structure: bonds 0.02 Å shorter moved one molecule's Hf 4f by 0.22 eV.", "substrate": {"about": "Its own lines are of a hole on one atom near the clean slab's middle, which is only 4 Å under its outermost atoms, moved by their initial-state shifts to the mean of that element's atoms there.", "binding_energy_eV": {"Zr 3d5/2": {"r²SCAN": 186.73, "HSE06": 186.76, "PBEsol": 186.43}, "O 1s": {"r²SCAN": 535.15, "HSE06": 535.18, "PBEsol": 535.34}}, "standard_deviation_of_those_atoms'_levels_in_r²SCAN_eV": {"Zr": 0.09, "O": 0.29}, "electronic_permittivity_in_the_slab's_middle_in_r²SCAN": 4.9, "change_of_the_vacuum_level_from_the_clean_face's_in_r²SCAN_eV": -0.16}, "lines": [{"line": "N 1s", "atom": "N1", "which_is": "N in NF3, bonded to 3 F, and to Zr of the surface", "atoms_like_it_with_itself": 1, "bond_lengths_ang": {"F": [1.36, 1.38, 1.38], "surface Zr": [2.66]}, "height_over_the_clean_face's_outermost_heavy_atom_ang": 1.2, "binding_energy_eV": {"r²SCAN": null, "HSE06": null, "PBEsol": null}}, {"line": "F 1s", "atom": "F2", "which_is": "F in NF3, bonded to N", "atoms_like_it_with_itself": 3, "bond_lengths_ang": {"N": [1.38]}, "height_over_the_clean_face's_outermost_heavy_atom_ang": 1.7, "doubt": "Its energy was slow to settle, probably as electrons drifted into a level that the hole pulls down. So every functional's value may include some or all of that transfer, and a measured line may be split, or lie higher. ", "binding_energy_eV": {"r²SCAN": 693.8, "HSE06": 694.06, "PBEsol": 693.71}, "shifts": [{"from": "free NF3's F bonded to N", "eV": {"r²SCAN": -1.0, "HSE06": -0.79, "PBEsol": -1.06}, "initial-state_part_in_r²SCAN_eV": 0.94, "final-state_part_in_r²SCAN_eV": -1.94}], "in_r²SCAN": {"bader_charge_without_and_with_the_hole_e": [-0.29, 0.2], "species'_gain_of_bader_electrons_with_the_hole": 0.32, "correction_for_the_hole's_images_already_included_eV": 2.48}}, {"line": "Zr 3d5/2", "atom": "Zr3", "which_is": "surface Zr bonded to 6 O, and to N of the species", "atoms_like_it_with_itself": 1, "bond_lengths_ang": {"O": [2.07, 2.11, 2.12, 2.13, 2.14, 2.16], "species N": [2.66]}, "height_over_the_clean_face's_outermost_heavy_atom_ang": -1.4, "binding_energy_eV": {"r²SCAN": 186.77, "HSE06": 186.83, "PBEsol": 186.46}, "shifts": [{"from": "the substrate's own line", "eV": {"r²SCAN": 0.04, "HSE06": 0.06, "PBEsol": 0.03}, "initial-state_part_in_r²SCAN_eV": -0.04, "final-state_part_in_r²SCAN_eV": 0.08}], "in_r²SCAN": {"bader_charge_without_and_with_the_hole_e": [2.62, 2.67], "correction_for_the_hole's_images_already_included_eV": 2.11}}], "agreement_of_the_functionals": {"shifts_whose_sign_they_agree_on": 1, "shifts_whose_sign_they_disagree_on": 0, "other_shifts_within_0.1_eV_of_zero_in_one_or_more": 1, "their_mean_span": "0.15 eV, or 30% of the shifts' mean size"}, "clean_face's_top_atoms'_binding_energies_in_r²SCAN_eV": ["Zr bonded to 6 O, 1.4 Å deep: 186.75", "Zr bonded to 7 O, 1.4 Å deep: 186.50"], "structure": {"about": "In Å, with z along the outward normal. The atoms with lines are numbered, and the rest of the species and the slab's nearest atoms follow.", "cell_ang": [[11.97, 0.0, 0.0], [-4.981, 11.115, 0.0], [0.0, 0.0, 21.0]], "atoms": ["N1 0.00 0.00 0.00", "F2 -1.23 0.39 0.48", "Zr3 0.26 -0.32 -2.63", "F 0.29 -1.08 0.77", "F 0.83 0.97 0.50", "O -1.69 -0.86 -2.22", "O 1.47 1.25 -3.35", "O 0.68 -2.33 -3.16", "O 2.16 -0.74 -1.76", "O -0.13 -0.40 -4.73", "O -0.89 1.49 -2.36", "O 2.20 3.07 -1.66", "Zr 1.02 -2.25 -5.26", "Zr -2.92 0.91 -2.38", "Zr 1.19 1.22 -5.50", "O 2.32 -0.66 -5.42", "Zr 0.33 3.16 -2.64", "Zr 3.36 1.17 -2.11", "O -1.43 -3.40 -1.21", "Zr 2.74 -2.79 -2.37"]}, "run_times": ["the ground state of a slab in VASP, in PBEsol and then r²SCAN and then HSE06, with its answer to a field (112 atoms): 2,911 s on 16 vCPUs (Intel Xeon).", "a core hole of a slab in VASP, in PBEsol and then r²SCAN and then HSE06, 3 runs (112 atoms): 2,049 to 3,768 s each on 16 vCPUs (AMD EPYC, Intel Xeon)."]}